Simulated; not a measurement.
{"formula": "LaCoGa4", "space_group": "Cmcm", "property": "electric field gradients and quadrupole couplings", "method": {"name": "r²SCAN", "program": "dft", "known_error": "In our tests on 74 crystals, 83 quadrupole couplings of various elements lay typically 10% from the measured ones, and within 25% four times in five, though small ones can be far off."}, "notes": ["The gradients are for atoms at rest. Vzz is the tensor's principal value of largest size. A coupling is the size of eQVzz/h, for the isotope's tabulated quadrupole moment Q (Stone, IAEA, INDC(NDS)-0833, 2021). A site's number counts its element's sites in the structure's order.", "The remaining notes are on the crystal's structure and ground state.", "r²SCAN puts the magnetic metals Cr, Fe and Co too low in energy beside many of their compounds, so one that has been made can seem unstable, most of all where that element is among its competing phases."], "caution": "Some of these results are doubtful; see the notes after them.", "structure": {"cell": {"a": 4.158, "b": 16.026, "c": 6.53}, "sites": [["La", "4c", 0, 0.3854, 0.25], ["Co", "4c", 0, 0.7241, 0.25], ["Ga", "4a", 0, 0, 0], ["Ga", "4c", 0, 0.5799, 0.25], ["Ga", "8f", 0, 0.1937, 0.055]], "relaxed_in": "r²SCAN", "starting_structure": "a calculated one from the Alexandria database"}, "values": {"sites": {"La": {"Vzz_1e21_V_per_m2": 6.9, "asymmetry": 0.81, "isotope": "139La", "quadrupole_coupling_size_MHz": 34.4, "highest_NQR_line_MHz": 6.85}, "Co": {"Vzz_1e21_V_per_m2": -1.29, "asymmetry": 0.68, "isotope": "59Co", "quadrupole_coupling_size_MHz": 13.1, "highest_NQR_line_MHz": 2.66}, "Ga1": {"Vzz_1e21_V_per_m2": 5.38, "asymmetry": 0.92, "Vzz_axis": "at 46° to its shortest bond (to Ga)", "isotope": "69Ga", "quadrupole_coupling_size_MHz": 22.2, "highest_NQR_line_MHz": 12.6}, "Ga2": {"Vzz_1e21_V_per_m2": -11.3, "asymmetry": 0.52, "Vzz_axis": "along b (towards a neighbouring Co)", "isotope": "69Ga", "quadrupole_coupling_size_MHz": 46.7, "highest_NQR_line_MHz": 24.4}, "Ga3": {"Vzz_1e21_V_per_m2": 8.46, "asymmetry": 0.56, "Vzz_axis": "along b", "isotope": "69Ga", "quadrupole_coupling_size_MHz": 35.0, "highest_NQR_line_MHz": 18.4}}}, "ground_state": {"method": "r²SCAN", "program": "dft", "energy_above_hull_meV_per_atom": 41, "magnetic_order": "none"}, "notes_on_the_results": {"notes": ["By Löwdin's projections, Ga1's p orbital along the axis of Vzz holds 0.57 electrons, and the two across it 0.68 each on average; Ga2's p orbital along the axis of Vzz holds 0.78 electrons, and the two across it 0.60 each on average; Ga3's p orbital along the axis of Vzz holds 0.63 electrons, and the two across it 0.77 each on average. These counts move charge from anions to cations, so they compare only between sites with like neighbours, and to about 0.03 electron. In our tests an imbalance of under 0.2 electron followed the gradient poorly.", "At La and Co, a coarser mesh of k-points may change the gradient by up to a quarter, or by 0.04 × 10²¹ V/m² where it is small.", "Where the asymmetry is near 1, Vzz's sign and axis say little."]}, "run_times": {"this_property": ["r²SCAN single point with electric field gradients (12 atoms, 900 k-points): 23 s on 16 vCPUs (AMD EPYC).", "r²SCAN single point with electric field gradients (12 atoms, 384 k-points): 36 s on 4 vCPUs (AMD EPYC).", "r²SCAN single point (12 atoms, 384 k-points): 55 s on 4 vCPUs (AMD EPYC).", "Together these used 12 vCPU-minutes."]}}